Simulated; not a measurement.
{"formula": "Gd(SO4)(OH)", "space_group": "P2_1/c", "property": "altermagnetism and spin splitting", "method": {"name": "r²SCAN", "program": "dft", "known_error": "Its classing of a given order agreed with a second analysis for all 137 antiferromagnets in our tests, so it is as sure as the calculated order and structure."}, "notes": ["These values belong to the calculated collinear order, which may well not be the real one, and another order would have others.", "The remaining notes are on the crystal's structure and ground state.", "The gap in r²SCAN is typically 20 to 30% too narrow, by our tests.", "r²SCAN can choose the wrong magnetic order, or give one to a crystal that really has none."], "caution": "The crystal's structure or ground state is in some doubt; see the notes after the results.", "values": {"is_altermagnet": false, "largest_spin_moment_within_a_sphere_μB": 6.88, "best_other_order_less_best_altermagnet_meV_per_magnetic_atom": -0.6}, "structure": {"cell": {"a": 4.413, "b": 12.254, "c": 6.953, "beta": 111.02}, "sites": [["Gd", "4e", 0.1639, 0.0618, 0.3014], ["H", "4e", 0.2128, 0.6541, -0.0206], ["S", "4e", 0.4119, 0.1475, 0.8917], ["O", "4e", 0.1982, 0.0687, 0.9511], ["O", "4e", 0.2353, 0.2503, 0.8268], ["O", "4e", 0.235, 0.5826, 0.0432], ["O", "4e", 0.2917, 0.6661, 0.431], ["O", "4e", 0.4808, 0.0991, 0.7176]], "relaxed_in": "r²SCAN", "starting_structure": "a measured one from the Crystallography Open Database"}, "ground_state": {"method": "r²SCAN", "program": "dft", "energy_above_hull_meV_per_atom": 0, "magnetic_order": "antiferromagnetic", "kind_of_order_is_decided_in_this_method": false}, "notes_on_the_results": {"notes": ["In the calculated order, spins are opposed in all of the Gd–Gd pairs at 3.58 Å and in all at 3.86 Å. The real crystal's pattern can be another.", "It isn't an altermagnet, since an inversion takes one spin's atoms to the other's, which makes the two spins' bands the same at every k-point. Of the orders that were searched, the best altermagnet lies 0.6 meV per Gd higher. That compares the best order of each sort on the structure and k-points of the search's rougher runs, and so leaves out what each gains by relaxing.", "The remaining notes are on the crystal's structure and ground state.", "The magnetic order is undecided, since the lowest states are too close to rank with confidence."]}}